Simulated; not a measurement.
{"formula": "FeAlO3", "space_group": "R-3", "property": "infrared spectrum", "method": {"name": "r²SCAN+U (U = 2.5 eV on Fe), from the harmonic vibrations at Γ and the Born charges, with those charges from Berry phases, and with the electronic permittivity in HSE06", "program": "dft", "known_error": "In our tests of r²SCAN on 200 measured infrared and Raman lines of 41 crystals, half of the frequencies were within 1.6% and nine in ten within 7%, soft ones worst, but no intensity was compared with a measurement; none of those tests was on a magnet."}, "notes": ["In our tests HSE06's electronic permittivity was 5% below the measured one in MnO, and 7 to 25% below PBEsol+U's in four oxides.", "By symmetry, the optical modes are 5Ag + 5Eg, seen in Raman spectra alone; and 4Au + 4Eu, seen in infrared spectra alone.", "Only a few kinds of bond are examined in naming a mode's motion, so it may also stretch others.", "The lines are at their harmonic, transverse frequencies. Stability away from Γ wasn't calculated. Intensities are areas, averaged over directions and for a mole of the formula as it's written. A relative one has the largest as 100, and is null where symmetry forbids the line. Brackets give the direction of the field that is absorbed. Only the main shares of the kinetic energy are given.", "The remaining notes are on the crystal's structure and ground state.", "In our tests on oxides, the gap in r²SCAN with a U missed measured ones by 0.5 eV on average, and was about as often too wide as too narrow.", "r²SCAN+U can choose the wrong magnetic order, or give one to a crystal that really has none."], "structure": {"cell": {"a": 4.913, "c": 13.465}, "sites": [["Fe", "6c", 0, 0, 0.1404], ["Al", "6c", 0, 0, 0.3476], ["O", "18f", 0.0149, 0.3127, 0.2543]], "relaxed_in": "r²SCAN+U (U = 2.5 eV on Fe)", "starting_structure": "a calculated one from the Materials Project"}, "values": {"infrared_active_lines": 8, "strongest_line_cm-1": 498, "its_intensity_km_per_mol": 1943, "total_intensity_km_per_mol": 4711, "highest_polar_longitudinal_frequency_cm-1": 782, "lines": [{"frequency_cm-1": 201, "symmetry": "Ag", "relative_intensity": null, "raman_active": true, "kinetic_energy": "Fe 93%"}, {"frequency_cm-1": 272, "symmetry": "Eu (⊥ c)", "relative_intensity": 22, "raman_active": false, "kinetic_energy": "Fe 49%, O 33%, Al 18%", "motion": "stretches Fe–O"}, {"frequency_cm-1": 281, "symmetry": "Eg", "relative_intensity": null, "raman_active": true, "kinetic_energy": "Fe 83%"}, {"frequency_cm-1": 307, "symmetry": "Au (∥ c)", "relative_intensity": 35, "raman_active": false, "kinetic_energy": "O 63%, Fe 37%", "motion": "stretches Fe–O"}, {"frequency_cm-1": 333, "symmetry": "Eg", "relative_intensity": null, "raman_active": true, "kinetic_energy": "O 92%"}, {"frequency_cm-1": 355, "symmetry": "Ag", "relative_intensity": null, "raman_active": true, "kinetic_energy": "Al 90%"}, {"frequency_cm-1": 394, "symmetry": "Eu (⊥ c)", "relative_intensity": 31, "raman_active": false, "kinetic_energy": "O 63%, Al 34%"}, {"frequency_cm-1": 401, "symmetry": "Eg", "relative_intensity": null, "raman_active": true, "kinetic_energy": "O 73%, Al 26%", "motion": "stretches Al–O"}, {"frequency_cm-1": 464, "symmetry": "Ag", "relative_intensity": null, "raman_active": true, "kinetic_energy": "O 99%"}, {"frequency_cm-1": 498, "symmetry": "Eu (⊥ c)", "relative_intensity": 100, "raman_active": false, "kinetic_energy": "O 76%, Al 21%", "motion": "stretches Al–O and Fe–O"}, {"frequency_cm-1": 499, "symmetry": "Eg", "relative_intensity": null, "raman_active": true, "kinetic_energy": "Al 68%, O 24%", "motion": "stretches Al–O"}, {"frequency_cm-1": 499, "symmetry": "Au (∥ c)", "relative_intensity": 18, "raman_active": false, "kinetic_energy": "Al 74%, Fe 17%", "motion": "stretches Al–O"}, {"frequency_cm-1": 542, "symmetry": "Au (∥ c)", "relative_intensity": 26, "raman_active": false, "kinetic_energy": "O 94%", "motion": "stretches Fe–O and Al–O"}, {"frequency_cm-1": 572, "symmetry": "Eu (⊥ c)", "relative_intensity": 11, "raman_active": false, "kinetic_energy": "O 91%", "motion": "stretches Al–O and Fe–O"}, {"frequency_cm-1": 575, "symmetry": "Ag", "relative_intensity": null, "raman_active": true, "kinetic_energy": "O 97%", "motion": "stretches Al–O"}, {"frequency_cm-1": 637, "symmetry": "Au (∥ c)", "relative_intensity": 0, "raman_active": false, "kinetic_energy": "O 99%"}, {"frequency_cm-1": 682, "symmetry": "Eg", "relative_intensity": null, "raman_active": true, "kinetic_energy": "O 97%", "motion": "stretches Fe–O and Al–O"}, {"frequency_cm-1": 716, "symmetry": "Ag", "relative_intensity": null, "raman_active": true, "kinetic_energy": "O 99%", "motion": "stretches Fe–O and Al–O"}]}, "ground_state": {"method": "r²SCAN+U", "program": "dft", "energy_above_hull_meV_per_atom": 38, "magnetic_order": "antiferromagnetic"}, "notes_on_the_results": {"notes": ["The Born charges, as means over directions and each element's atoms, are 3.39 for Fe, 3.33 for Al and −2.24 for O. A line's dipole needn't follow from the mean Born charges, since their principal values run from −2.78 to −1.60 for O.", "The remaining notes are on the crystal's structure and ground state.", "Another structure of this formula, one from the Materials Project in space group Pna2_1, lies 17 meV per atom below the crystal."]}, "run_times": {"this_property": ["r²SCAN+U finite-difference Γ-point phonons with their ground state (20 atoms, 98 k-points, spin-polarised): 2.2 min on 16 vCPUs (Intel Xeon).", "r²SCAN+U single point with Berry-phase polarisation, 11 runs (20 atoms, 6×6×6 k-mesh, spin-polarised): 7 to 99 s each on 16 vCPUs, summing to 9.1 min.", "HSE06 single point (20 atoms, 32 k-points, spin-polarised): 14 s on 16 vCPUs (AMD EPYC).", "HSE06 DFPT permittivity and Born charges with their ground state (20 atoms, 32 k-points, further k-points of its own for the field's response, spin-polarised): 4.8 min on 32 vCPUs (Intel Xeon).", "Together these used 5.6 vCPU-hours."]}}